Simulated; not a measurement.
{"formula": "CaAu2F12", "space_group": "P-4m2", "property": "relaxed structure and formation energy", "method": {"name": "r²SCAN+rVV10", "program": "our DFT code", "known_error": "On layered crystals in our tests, it missed measured formation enthalpies by 0.08 eV per atom and volumes by 1.9% on average; but in 131 F-rich crystals, r²SCAN+rVV10, mostly without a U, made every volume smaller than the measured one, by 6% on average. Its competing phases and elements may have used any of our builds. Put on one zero, their energies agreed within 0.13 meV per atom in nine of ten, but about one magnetic run in fifty ended in another state."}, "notes": ["The values with spin–orbit coupling rest on a further run, with no atom moved. All the others leave it out. In our tests on six compounds, our DFT code and VASP differed by 0.01 eV per atom on average in the coupling's effect on the formation energy.", "The hull is built from a list of measured and predicted phases of these elements, in the same method. Most of those were relaxed by a learned potential and then loosely by DFT, which in a few left the potential's cell as it was.", "In our tests the cohesive energies of 22 transition metals missed by 0.4 eV per atom on average, and a compound carries its elements' errors in proportion.", "A label such as F1 counts that element's sites, in the structure's order.", "A crystal with this formula and space group has been made, but this one began from another, predicted structure, and needn't have the same arrangement of atoms.", "Through its 8 F, Ca shares edges with 4 Au. Through its 6 F, Au shares edges with 2 Ca.", "The formation energy is relative to fcc Ca, fcc Au and F₂ molecules.", "A real form can lie above another if it is made at high pressure or temperature. DFT can also misrank two forms, as r²SCAN puts rutile above anatase, and hcp Co above bcc.", "In our tests on compounds of Rh, Ir, Pd, Pt or Au with oxygen or a halogen, the gap in r²SCAN+rVV10 was typically 30 to 50% narrower than HSE06's, which may itself be too wide."], "caution": "Some of these results are doubtful; see the notes after them.", "structure": {"cell": {"a": 6.014, "c": 6.465}, "sites": [["Ca", "1a", 0, 0, 0], ["Au", "2g", 0, 0.5, 0.2391], ["F", "2g", 0, 0.5, -0.0564], ["F", "2g", 0, 0.5, 0.5316], ["F", "8l", 0.2579, 0.2066, 0.7718]], "relaxed_in": "r²SCAN+rVV10", "before_relaxation": {"source": "a calculated one from the Open Quantum Materials Database", "space_group": "P-4m2", "cell": {"a": 5.074, "c": 7.946}, "sites": [["Ca", "1a", 0, 0, 0], ["Au", "2g", 0, 0.5, 0.2595], ["F", "2g", 0, 0.5, 0.0111], ["F", "2g", 0, 0.5, 0.4994], ["F", "8l", 0.2257, 0.2587, 0.7584]]}}, "values": {"formation_energy_eV_per_atom": -1.66, "energy_above_hull_meV_per_atom": 34, "cohesive_energy_eV_per_atom": 3.03, "band_gap_eV": 2.18, "gap_is_direct": true, "least_direct_gap_eV": 2.18, "density_g_per_cm3": 4.7, "volume_Å3_per_atom": 15.59, "magnetic_order": "none", "formation_energy_with_spin_orbit_eV_per_atom": -1.694, "band_gap_with_spin_orbit_eV": 2.08, "least_direct_gap_with_spin_orbit_eV": 2.17, "dimensions_of_bonding": 2, "is_polar": false, "nearest_neighbours_Å": {"Au–F": 1.89, "Ca–F": 2.48}, "neighbours": {"Ca": "8 F at 2.48 Å [CaF₈ cube; 4 more F at 3.03 Å]", "Au": "6 F (1 at 1.89, 1 at 1.91 and 4 at 1.92 Å) [AuF₆ octahedron, angles 81 to 99°]", "F1": "1 Au at 1.91 Å", "F2": "1 Au at 1.89 Å", "F3": "1 Au at 1.92 Å and 1 Ca at 2.48 Å"}, "shortest_distances_of_other_pairs_Å": {"Ca–Au": 3.38}, "lowest_mixture_of_other_formulas": [{"formula": "CaAuF7", "space_group": "P-1", "share_of_atoms": 0.6, "formation_energy_eV_per_atom": -2.142, "structure_is_from": "our own calculations"}, {"formula": "AuF5", "space_group": "P2_1/c", "share_of_atoms": 0.4, "formation_energy_eV_per_atom": -0.967, "structure_is_by_analogy": true}], "energy_above_that_mixture_meV_per_atom": 13}, "measured": ["Measured: volume 14.15 Å³/atom (diffraction)."], "notes_on_the_results": {"notes": ["DFT reaches this structure both by itself and after a learned potential has taken the relaxation's first steps. No distortion of lower symmetry was looked for, except any that an order of spins or orbitals brings, so the crystal may be unstable against one.", "The crystal's relaxation moved far from the starting structure.", "The strongest bonds, judged by their lengths, form layers, and the shortest contact between those is F–F at 2.66 Å.", "The crystal lies 34 meV per atom above another structure of this formula, one built by analogy in space group C2. That structure has a formation energy of −1.694 eV per atom and 14.0 Å³ per atom, and is listed with 15 atoms in its primitive cell. On its own mesh of k-points, that structure's gap is 2.5 eV in r²SCAN+rVV10.", "The AuF₅ in the mixture lies 11 meV per atom below a measured form, which is in space group Pnma (COD 1510145).", "The relaxed crystal is itself among the listed phases, one from the Materials Project, and the Materials Project or the COD lists a sample in its space group.", "No moments survive from a start with parallel spins.", "The band gap is direct, at M."]}, "run_times": {"relaxation_and_ground_state": ["The learned potential PET-MAD, first guess at the structure, which DFT may not use (15 atoms): 16 s on 4 vCPUs (AMD EPYC).", "Our DFT code, r²SCAN+rVV10 single point, 3 runs (15 atoms): from 9 s (36 k-points) to 16 s (75 k-points, spin-polarised) on 4 vCPUs (AMD EPYC), summing to 39 s.", "Our DFT code, r²SCAN+rVV10 relaxation, 3 runs (15 atoms, 36 k-points): from 12 s (2 steps) to 33 s (9 steps) on 4 vCPUs (AMD EPYC), summing to 74 s.", "Our DFT code, r²SCAN+rVV10 relaxation (15 atoms, 144 k-points, 2 steps): 10 s on 16 vCPUs (AMD EPYC).", "Our DFT code, r²SCAN+rVV10 single point with band energies (15 atoms, 36 k-points, bands at 54 k-points): 9 s on 16 vCPUs (AMD EPYC).", "Our DFT code, r²SCAN+rVV10 single point with band energies (15 atoms, 36 k-points, bands at 27 k-points): 22 s on 4 vCPUs (AMD EPYC).", "Our DFT code, r²SCAN+rVV10+SOC single point with band energies (15 atoms, 36 k-points, bands at 10 k-points): 14 s on 16 vCPUs (AMD EPYC).", "Together these used 19 vCPU-minutes."]}}